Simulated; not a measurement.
{"formula": "BaLaNiSe3", "space_group": "Cmcm", "property": "relaxed structure and formation energy", "method": {"name": "r²SCAN+rVV10", "program": "dft"}, "notes": ["A learned potential took the relaxation's first steps, and DFT finished it. No distortion of lower symmetry was looked for, except any that an order of spins or orbitals brings, so the crystal may be unstable against one.", "The hull is built from a list of measured and predicted phases of these elements, in the same method. Most of those were relaxed by a learned potential and then loosely by DFT, which in a few left the potential's cell as it was.", "In our tests the cohesive energies of 22 transition metals missed by 0.4 eV per atom on average, and a compound carries its elements' errors in proportion.", "A label such as Se1 counts that element's sites, in the structure's order.", "Our list of phases has no other structure of this formula, so none was compared.", "A non-collinear magnetic order, of which none was calculated, may be lower.", "Its gap is called direct or indirect in the zone of the magnetic cell, which is twice as large as the crystal's primitive cell and folds its bands.", "r²SCAN's large moments can open a gap in a chalcogenide or pnictide of Fe, Co or Ni that is really a metal, as FeSe is, though a real gap may also be over twice as wide.", "r²SCAN+rVV10 can choose the wrong magnetic order, or give one to a crystal that really has none."], "caution": "Some of these results are doubtful; see the notes after them.", "structure": {"cell": {"a": 4.309, "b": 13.432, "c": 11.303}, "sites": [["Ba", "4c", 0, 0.257, 0.25], ["La", "4a", 0, 0, 0], ["Ni", "4c", 0, 0.5351, 0.25], ["Se", "4c", 0, 0.9408, 0.25], ["Se", "8f", 0, 0.3587, 0.5739]], "relaxed_in": "r²SCAN+rVV10", "before_relaxation": {"source": "a calculated one from the Alexandria database", "space_group": "Cmcm", "cell": {"a": 4.259, "b": 14.078, "c": 11.24}, "sites": [["Ba", "4c", 0, 0.2545, 0.25], ["La", "4a", 0, 0, 0], ["Ni", "4c", 0, 0.5266, 0.25], ["Se", "4c", 0, 0.9335, 0.25], ["Se", "8f", 0, 0.3633, 0.5788]]}}, "values": {"formation_energy_eV_per_atom": -1.777, "energy_above_hull_meV_per_atom": 73, "cohesive_energy_eV_per_atom": 5.02, "band_gap_eV": 0.42, "gap_is_direct": false, "least_direct_gap_eV": 0.51, "density_g_per_cm3": 5.81, "volume_Å3_per_atom": 27.26, "magnetic_order": "antiferromagnetic", "kind_of_order_is_decided_in_this_method": true, "net_moment_μB_per_formula_unit": 0.0, "dimensions_of_bonding": 3, "is_polar": false, "nearest_neighbours_Å": {"Ni–Se": 2.45, "La–Se": 2.94, "Ba–Se": 3.28}, "neighbours": {"Ba": "8 Se (2 at 3.28, 4 at 3.32 and 2 at 3.91 Å) and 3 Ni (2 at 3.68 and 1 at 3.74 Å) [1 more Se at 4.25 Å]", "La": "6 Se (2 at 2.94 and 4 at 2.99 Å) [LaSe₆ octahedron, angles 84 to 96°]", "Ni": "4 Se (2 at 2.45 and 2 at 2.50 Å) [NiSe₄ tetrahedron, angles 107 to 119°]", "Se1": "2 Ni at 2.50 Å (119° apart), 2 La at 2.94 Å and 2 Ba at 3.28 Å", "Se2": "1 Ni at 2.45 Å, 2 La at 2.99 Å and 3 Ba (2 at 3.32 and 1 at 3.91 Å)"}, "shortest_distances_of_other_pairs_Å": {"La–Ni": 3.58}, "lowest_mixture_of_other_formulas": [{"formula": "BaLa2Se4", "space_group": "I-42d", "share_of_atoms": 0.583, "formation_energy_eV_per_atom": -2.383, "structure_is_from": "the Materials Project"}, {"formula": "Ni3Se2", "space_group": "R32", "share_of_atoms": 0.208, "formation_energy_eV_per_atom": -0.295, "structure_is_from": "the Materials Project"}, {"formula": "BaSe", "space_group": "Fm-3m", "share_of_atoms": 0.167, "formation_energy_eV_per_atom": -2.395, "structure_is_from": "the Materials Project"}, {"formula": "Ni", "share_of_atoms": 0.042}], "energy_above_that_mixture_meV_per_atom": 73}, "notes_on_the_results": {"notes": ["Through its 8 Se, Ba shares faces with 2 Ba, edges with 4 Ba, 6 La and 3 Ni, and corners with 4 La and 4 Ni. Through its 6 Se, La shares edges with 6 Ba, 2 La and 4 Ni, and corners with 4 Ba and 2 La (La–Se–La 149°). Through its 4 Se, Ni shares edges with 3 Ba and 4 La, and corners with 4 Ba and 2 Ni (Ni–Se–Ni 119°).", "The formation energy is relative to bcc Ba, double hcp La, ferromagnetic fcc Ni and trigonal Se.", "Against the structure on which the magnetic orders were first compared, the lowest one's relaxation strains the crystal by up to 2.7% and shifts atoms by up to 0.13 Å."], "on_the_method": {"known_error": "On compounds with a large volume per atom in our tests, it missed measured formation enthalpies by 0.06 eV per atom and volumes by 1.7% on average. Its competing phases and elements may have used any of our builds. Put on one zero, their energies agreed within 0.13 meV per atom in nine of ten, but about one magnetic run in fifty ended in another state."}}, "run_times": {"relaxation_and_ground_state": ["The learned potential PET-OMat, first guess at the structure, which DFT may not use (12 atoms): 9 s on 4 vCPUs (Intel Xeon).", "r²SCAN+rVV10 single point, 2 runs (12 atoms): 25 s (40 k-points, spin-polarised) and 26 s (162 k-points, light settings) on 4 vCPUs (Intel Xeon).", "r²SCAN+rVV10 single point, 14 runs (spin-polarised): from 15 s (12 atoms, 160 k-points, light settings) to 55 s (24 atoms, 72 k-points) on 16 vCPUs, summing to 6.7 min.", "r²SCAN+rVV10 relaxation, 2 runs (spin-polarised): 25 s (12 atoms, 144 k-points, 5 steps) and 60 s (24 atoms, 36 k-points, 6 steps) on 16 vCPUs (AMD EPYC).", "r²SCAN+rVV10 single point with band energies, 3 runs (24 atoms, 72 k-points, spin-polarised): from 61 s (bands at 25 k-points) to 2.1 min (bands at 99 k-points) on 16 vCPUs (AMD EPYC), summing to 4.4 min.", "Together these used 3.4 vCPU-hours."]}}